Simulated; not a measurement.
{"formula": "La2Pd4InAl3", "space_group": "P-4m2", "property": "electric field gradients and quadrupole couplings", "method": {"name": "r²SCAN", "program": "our DFT code", "known_error": "In our tests on 74 crystals, 83 quadrupole couplings of various elements lay typically 10% from the measured ones, and within 25% four times in five, though small ones can be far off."}, "notes": ["The gradients are for atoms at rest. Vzz is the tensor's principal value of largest size. A coupling is the size of eQVzz/h, for the isotope's tabulated quadrupole moment Q (Stone, IAEA, INDC(NDS)-0833, 2021). A site's number counts its element's sites in the structure's order.", "Spin–orbit coupling is left out, which can move the gradients at and beside In. In our tests it moved some heavy elements' by next to nothing, and Bi's in Bi₂Se₃ by over half."], "caution": "Some of these results are doubtful; see the notes after them.", "structure": {"cell": {"a": 4.486, "c": 10.176}, "sites": [["La", "2g", 0, 0.5, 0.2426], ["Pd", "1a", 0, 0, 0], ["Pd", "1b", 0.5, 0.5, 0], ["Pd", "2g", 0, 0.5, 0.6428], ["In", "1c", 0.5, 0.5, 0.5], ["Al", "1d", 0, 0, 0.5], ["Al", "2g", 0, 0.5, 0.886]], "relaxed_in": "r²SCAN", "starting_structure": "a calculated one from the Alexandria database"}, "values": {"sites": {"La": {"Vzz_1e21_V_per_m2": 4.94, "asymmetry": 0.18, "isotope": "139La", "quadrupole_coupling_size_MHz": 24.6, "highest_NQR_line_MHz": 5.25}, "Pd1": {"Vzz_1e21_V_per_m2": 9.38, "asymmetry": 0.0, "isotope": "105Pd", "quadrupole_coupling_size_MHz": 150, "highest_NQR_line_MHz": 44.9}, "Pd2": {"Vzz_1e21_V_per_m2": 9.29, "asymmetry": 0.0, "isotope": "105Pd", "quadrupole_coupling_size_MHz": 148, "highest_NQR_line_MHz": 44.5}, "Pd3": {"Vzz_1e21_V_per_m2": 0.42, "asymmetry": 0.54, "isotope": "105Pd", "quadrupole_coupling_size_MHz": 6.76, "highest_NQR_line_MHz": 1.93}, "In": {"Vzz_1e21_V_per_m2": -1.61, "asymmetry": 0.0, "isotope": "115In", "quadrupole_coupling_size_MHz": 30.1, "highest_NQR_line_MHz": 5.01}, "Al1": {"Vzz_1e21_V_per_m2": -0.69, "asymmetry": 0.0, "Vzz_axis": "along c", "isotope": "27Al", "quadrupole_coupling_size_MHz": 2.43, "highest_NQR_line_MHz": 0.729}, "Al2": {"Vzz_1e21_V_per_m2": -0.93, "asymmetry": 0.01, "Vzz_axis": "along c (towards a neighbouring Pd)", "isotope": "27Al", "quadrupole_coupling_size_MHz": 3.29, "highest_NQR_line_MHz": 0.988}}}, "ground_state": {"method": "r²SCAN", "program": "our DFT code", "energy_above_hull_meV_per_atom": 43, "magnetic_order": "none"}, "notes_on_the_results": {"notes": ["By Löwdin's projections, Al1's p orbital along the axis of Vzz holds 0.77 electrons, and the two across it 0.70 each on average; Al2's p orbital along the axis of Vzz holds 0.78 electrons, and the two across it 0.73 each on average. These counts move charge from anions to cations, so they compare only between sites with like neighbours, and to about 0.03 electron. In our tests an imbalance of under 0.2 electron followed the gradient poorly.", "The gradient at Pd1, Pd2 and Pd3 is what is left of large parts that cancel. In our repeats of gradients over 0.3 × 10²¹ V/m² that passed our other checks, our DFT code's and VASP's sizes differed by over a quarter at 3 of 36 sites of Pd and 12 of 55 of Pt.", "At La, Pd1, Pd2, Pd3 and In, a coarser mesh of k-points may change the gradient by up to a quarter, or by 0.04 × 10²¹ V/m² where it is small."]}, "run_times": {"this_property": ["Our DFT code, r²SCAN single point with electric field gradients, 2 runs (10 atoms): 15 s (968 k-points) and 26 s (1,960 k-points) on 16 vCPUs (AMD EPYC).", "Our DFT code, r²SCAN single point (10 atoms, 432 k-points): 38 s on 4 vCPUs (AMD EPYC).", "Together these used 13 vCPU-minutes."]}}